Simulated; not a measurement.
{"material": "amorphous Sc₀.₅Ti₀.₅O₁.₂₇N₀.₃₂ on monolayer WS₂", "family": "amorphous insulators on monolayer channels", "design": {"channel": "WS2", "host": "Ti", "guest": "Sc", "share": 0.5, "nitrogen": 0.2}, "what": "one cell of amorphous Sc₀.₅Ti₀.₅O₁.₂₇N₀.₃₂", "formula": "Sc21Ti21N13O54", "method": "Quenched from the melt with the learned potential PET-MAD, which also gave the vibrations, and relaxed with its cell in r²SCAN (our DFT code). The gap with vibrations is from one snapshot, so its difference from the gap at rest is noisy. A gap is at Γ. It passes over one filled level for every 20 anions, and up to as many empty ones that are spread over fewer than ten atoms. The optical permittivity is from r²SCAN in VASP.", "check_against_measurements": {"summary": "This method failed its check, against 20 barriers for holes by photoemission on MoS₂ and WS₂ of one or more layers. A change of insulator was 1.31 eV off (root mean square), where 0.5 was allowed and predicting no change gives 1.28. The values were 1.0 eV off, and the worst, one each of TiO₂ and ZnO, 2.5 eV. Three changes of channel on silica were 0.95 eV off, against 0.57. Six conduction edges by internal photoemission were from 0.4 eV too low to 1.4 eV too high. These figures are from before hydrogen was tethered to the anions in the melt. The channel's gap, which the barrier for electrons subtracts, is unchecked, as are the density, the permittivity and the bonds.", "properties": {}}, "caveats": ["By our own rule, a cell is partly crystallised if its cations' strongest Bragg peak is over half a perfect crystal's. Glassy ones have 0.15 to 0.4 of it, and some lie between.", "The hybrid's gaps of these glasses can miss those of real films by about 2 eV either way. Silica's is 9.9 eV against a measured 8.9 (Afanas'ev and Stesmans, 2000)."], "quench_ps": 14.4, "partly_crystallised": false, "density_g_cm3": 3.756, "optical_permittivity_zz": 5.398, "gap_ev": {"r2scan": 2.642, "hse06": 3.61, "dielectric_dependent_pbe0": 3.826, "dielectric_dependent_pbe0_with_vibrations": 4.142}, "cations": {"Sc": {"anions_around": 6.19, "median_bond_angstrom": 2.143}, "Ti": {"anions_around": 5.381, "median_bond_angstrom": 1.948}}, "largest_force_left_ev_angstrom": 0.046, "structure_from_learned_potential": {"lattice_angstrom": [[11.034, 0.0, 0.0], [0.0, 11.034, 0.0], [0.0, 0.0, 11.034]], "sites_fractional": [["Ti", 0.115, 0.1665, 0.1731], ["O", 0.4265, 0.7237, 0.3324], ["N", 0.7917, 0.6633, 0.9486], ["Ti", 0.0915, 0.5991, 0.1563], ["Sc", 0.2485, 0.1485, 0.8401], ["Ti", 0.4514, 0.9099, 0.9394], ["O", 0.7331, 0.887, 0.6723], ["Sc", 0.1642, 0.8668, 0.335], ["Sc", 0.9509, 0.5646, 0.9279], ["O", 0.3344, 0.5264, 0.6914], ["Sc", 0.3701, 0.7027, 0.1388], ["N", 0.862, 0.6141, 0.7098], ["Ti", 0.9201, 0.4554, 0.6589], ["Sc", 0.5051, 0.1685, 0.9582], ["Sc", 0.2212, 0.3827, 0.0371], ["Sc", 0.1733, 0.8862, 0.0388], ["Ti", 0.8036, 0.2362, 0.5768], ["Ti", 0.358, 0.042, 0.1653], ["Sc", 0.3022, 0.6793, 0.8184], ["O", 0.2238, 0.2966, 0.2068], ["O", 0.4767, 0.2132, 0.5332], ["O", 0.0712, 0.4704, 0.3143], ["O", 0.5504, 0.7691, 0.0199], ["Ti", 0.9203, 0.3704, 0.1787], ["O", 0.5291, 0.7588, 0.5572], ["O", 0.0793, 0.9633, 0.577], ["Sc", 0.3349, 0.1188, 0.4722], ["O", 0.8112, 0.892, 0.9137], ["O", 0.8188, 0.4553, 0.2831], ["N", 0.3519, 0.0544, 0.9868], ["N", 0.6255, 0.7088, 0.7769], ["O", 0.4086, 0.1374, 0.2955], ["O", 0.4021, 0.8321, 0.7762], ["O", 0.3047, 0.9277, 0.4441], ["Ti", 0.5218, 0.1327, 0.668], ["O", 0.9735, 0.6752, 0.2702], ["O", 0.9334, 0.741, 0.4903], ["N", 0.7798, 0.8108, 0.1824], ["O", 0.8199, 0.3233, 0.0546], ["Sc", 0.6204, 0.9078, 0.1739], ["O", 0.2307, 0.3443, 0.8574], ["O", 0.741, 0.2327, 0.4125], ["N", 0.5642, 0.3755, 0.3072], ["Ti", 0.0372, 0.6861, 0.6941], ["Ti", 0.235, 0.5797, 0.5683], ["O", 0.0727, 0.1373, 0.7838], ["N", 0.029, 0.4557, 0.0691], ["Ti", 0.4636, 0.8549, 0.4325], ["O", 0.5843, 0.2308, 0.1239], ["Sc", 0.8935, 0.9131, 0.5713], ["O", 0.4933, 0.9844, 0.581], ["O", 0.4361, 0.2264, 0.791], ["Sc", 0.2285, 0.9156, 0.6727], ["O", 0.9987, 0.9267, 0.0359], ["O", 0.7905, 0.9207, 0.4192], ["Ti", 0.0265, 0.6124, 0.4197], ["N", 0.9643, 0.2107, 0.2309], ["O", 0.4361, 0.5762, 0.9025], ["O", 0.9535, 0.283, 0.6608], ["O", 0.4222, 0.8933, 0.1536], ["N", 0.1964, 0.0148, 0.1974], ["O", 0.0187, 0.6973, 0.0398], ["Sc", 0.6729, 0.5692, 0.6421], ["O", 0.2443, 0.5537, 0.1074], ["O", 0.8846, 0.1273, 0.9248], ["O", 0.9911, 0.9318, 0.3115], ["O", 0.1954, 0.7651, 0.1885], ["O", 0.6221, 0.4553, 0.7828], ["Sc", 0.4028, 0.4107, 0.819], ["Ti", 0.5319, 0.401, 0.13], ["Sc", 0.0802, 0.1475, 0.5961], ["Ti", 0.7064, 0.4145, 0.3941], ["N", 0.7866, 0.416, 0.565], ["O", 0.5928, 0.0148, 0.0287], ["Sc", 0.4695, 0.5429, 0.3632], ["Ti", 0.2002, 0.3645, 0.3625], ["O", 0.9042, 0.1041, 0.5255], ["Sc", 0.586, 0.1815, 0.3055], ["O", 0.7291, 0.0718, 0.2198], ["Sc", 0.9802, 0.9814, 0.8654], ["O", 0.8811, 0.4099, 0.8385], ["O", 0.1675, 0.9385, 0.8486], ["O", 0.5323, 0.0048, 0.8112], ["Sc", 0.864, 0.0832, 0.3405], ["Ti", 0.8698, 0.798, 0.0426], ["O", 0.5593, 0.948, 0.3435], ["Sc", 0.9889, 0.2597, 0.8846], ["O", 0.4129, 0.3456, 0.0155], ["N", 0.2036, 0.7262, 0.6502], ["O", 0.6224, 0.5498, 0.4641], ["O", 0.3136, 0.7823, 0.9763], ["O", 0.3104, 0.4772, 0.4335], ["O", 0.0991, 0.6191, 0.8309], ["O", 0.9568, 0.8337, 0.7385], ["Ti", 0.8739, 0.8134, 0.3238], ["O", 0.1698, 0.6819, 0.4183], ["O", 0.6667, 0.2365, 0.9003], ["O", 0.4671, 0.5478, 0.1802], ["Ti", 0.563, 0.8606, 0.6868], ["Ti", 0.7907, 0.7633, 0.797], ["Sc", 0.7526, 0.1436, 0.0491], ["N", 0.0661, 0.5309, 0.5821], ["O", 0.6385, 0.4777, 0.0224], ["O", 0.1232, 0.2051, 0.0118], ["Ti", 0.7194, 0.3863, 0.9023], ["O", 0.6848, 0.1714, 0.6635], ["N", 0.1789, 0.23, 0.4522], ["O", 0.2718, 0.0969, 0.6568], ["Ti", 0.5987, 0.638, 0.9306]]}, "structure_after_r2scan": {"lattice_angstrom": [[11.144, -0.2, 0.083], [-0.2, 10.677, -0.278], [0.083, -0.278, 11.14]], "sites_fractional": [["Ti", 0.0877, 0.1214, 0.1386], ["O", 0.458, 0.7315, 0.3201], ["N", 0.8041, 0.6771, 0.954], ["Ti", 0.097, 0.5932, 0.1624], ["Sc", 0.2452, 0.1262, 0.8352], ["Ti", 0.4443, 0.9067, 0.9462], ["O", 0.7347, 0.8898, 0.6773], ["Sc", 0.1568, 0.8797, 0.3526], ["Sc", 0.959, 0.5764, 0.9332], ["O", 0.3143, 0.5172, 0.6867], ["Sc", 0.3738, 0.6988, 0.1437], ["N", 0.8637, 0.6229, 0.72], ["Ti", 0.9191, 0.4589, 0.6662], ["Sc", 0.497, 0.1667, 0.9514], ["Sc", 0.2249, 0.3684, 0.0399], ["Sc", 0.1714, 0.8651, 0.061], ["Ti", 0.8096, 0.2323, 0.573], ["Ti", 0.3542, 0.0678, 0.1699], ["Sc", 0.2934, 0.681, 0.8138], ["O", 0.2296, 0.2696, 0.1941], ["O", 0.4857, 0.2374, 0.5564], ["O", 0.0834, 0.4673, 0.3031], ["O", 0.5403, 0.7464, 0.0402], ["Ti", 0.9205, 0.3659, 0.1829], ["O", 0.5219, 0.7662, 0.5539], ["O", 0.0862, 0.9508, 0.54], ["Sc", 0.3448, 0.1415, 0.4861], ["O", 0.8228, 0.917, 0.9325], ["O", 0.8418, 0.4552, 0.3131], ["N", 0.3492, 0.046, 0.9833], ["N", 0.6297, 0.7142, 0.7839], ["O", 0.4061, 0.1427, 0.3182], ["O", 0.4107, 0.8247, 0.7821], ["O", 0.3134, 0.9269, 0.4522], ["Ti", 0.5349, 0.1403, 0.6741], ["O", 0.9701, 0.6671, 0.2687], ["O", 0.9167, 0.7331, 0.4866], ["N", 0.7751, 0.8099, 0.1829], ["O", 0.8011, 0.3265, 0.0757], ["Sc", 0.6105, 0.9005, 0.1706], ["O", 0.2101, 0.3471, 0.8537], ["O", 0.7388, 0.2251, 0.413], ["N", 0.5835, 0.3791, 0.2973], ["Ti", 0.0377, 0.6976, 0.6952], ["Ti", 0.2262, 0.5716, 0.5623], ["O", 0.0722, 0.1316, 0.7645], ["N", 0.0248, 0.4548, 0.0671], ["Ti", 0.4733, 0.8685, 0.4326], ["O", 0.5164, 0.2071, 0.1324], ["Sc", 0.8844, 0.9115, 0.5668], ["O", 0.5009, 0.9945, 0.5822], ["O", 0.4275, 0.221, 0.7914], ["Sc", 0.2318, 0.9158, 0.6396], ["O", 0.0203, 0.9696, 0.0484], ["O", 0.7838, 0.9147, 0.4182], ["Ti", 0.0147, 0.606, 0.4174], ["N", 0.9664, 0.2045, 0.2243], ["O", 0.4306, 0.5751, 0.8885], ["O", 0.9596, 0.2867, 0.6597], ["O", 0.4187, 0.9129, 0.1566], ["N", 0.1988, 0.0118, 0.2061], ["O", 0.0286, 0.7186, 0.0514], ["Sc", 0.6786, 0.5608, 0.6566], ["O", 0.2426, 0.5532, 0.0951], ["O", 0.8998, 0.1486, 0.917], ["O", 0.9825, 0.9282, 0.301], ["O", 0.2039, 0.7607, 0.2056], ["O", 0.6393, 0.4631, 0.8066], ["Sc", 0.3796, 0.4021, 0.8128], ["Ti", 0.5224, 0.3933, 0.135], ["Sc", 0.0826, 0.1491, 0.5827], ["Ti", 0.7131, 0.4115, 0.4027], ["N", 0.7886, 0.4137, 0.5735], ["O", 0.5912, 0.9956, 0.0149], ["Sc", 0.4809, 0.5475, 0.3693], ["Ti", 0.2083, 0.3559, 0.3434], ["O", 0.9108, 0.1019, 0.5128], ["Sc", 0.586, 0.1731, 0.2985], ["O", 0.7254, 0.0771, 0.1982], ["Sc", 0.9972, 0.9942, 0.8665], ["O", 0.885, 0.414, 0.8482], ["O", 0.1759, 0.941, 0.8277], ["O", 0.5364, 0.0132, 0.8058], ["Sc", 0.8554, 0.0786, 0.3288], ["Ti", 0.8745, 0.8081, 0.051], ["O", 0.5666, 0.9709, 0.3426], ["Sc", 0.0138, 0.2767, 0.8633], ["O", 0.4057, 0.3457, 0.9989], ["N", 0.2048, 0.7245, 0.6479], ["O", 0.6243, 0.5427, 0.4811], ["O", 0.3109, 0.7768, 0.982], ["O", 0.3133, 0.486, 0.423], ["O", 0.0971, 0.637, 0.8315], ["O", 0.9561, 0.8505, 0.7352], ["Ti", 0.867, 0.8034, 0.3211], ["O", 0.1545, 0.6866, 0.4224], ["O", 0.6661, 0.2294, 0.9109], ["O", 0.4384, 0.524, 0.1921], ["Ti", 0.5631, 0.8632, 0.6927], ["Ti", 0.7923, 0.7745, 0.8066], ["Sc", 0.7572, 0.1057, 0.0152], ["N", 0.0562, 0.5324, 0.5804], ["O", 0.6293, 0.4815, 0.034], ["O", 0.1289, 0.1907, 0.9928], ["Ti", 0.7289, 0.3838, 0.9262], ["O", 0.7002, 0.1713, 0.6699], ["N", 0.1863, 0.2427, 0.4546], ["O", 0.265, 0.1027, 0.6478], ["Ti", 0.586, 0.6234, 0.9256]]}, "run_times": ["r²SCAN and HSE06 on the channel in our DFT code, 2 runs (3 to 12 atoms): 22 to 28 s each on 16 vCPUs (AMD EPYC, Intel Xeon).", "melt, quench and vibrations of the glass with PET-MAD, 6 runs (109 atoms): 969 to 2,517 s each on 4 vCPUs (AMD EPYC, Intel Xeon).", "r²SCAN relaxation of the glass in our DFT code, 6 runs (109 atoms): 212 to 484 s each on 16 vCPUs (AMD EPYC).", "levels of the glass in our DFT code, once with HSE06 and twice with dielectric-dependent PBE0, 6 runs (109 atoms): 294 to 658 s each on 16 vCPUs (AMD EPYC, Intel Xeon).", "melt and quench of the film with PET-MAD, 16 runs (131 atoms): 797 to 1,098 s each on 4 vCPUs (Intel Xeon).", "relaxation of the sheet on the film with PET-MAD and D3, 16 runs (167 atoms): 340 to 648 s each on 4 vCPUs (AMD EPYC, Intel Xeon).", "r²SCAN+rVV10 relaxation of the stack in our DFT code, 16 runs (167 atoms): 54 to 185 s each on 16 vCPUs (AMD EPYC, Intel Xeon)."]}